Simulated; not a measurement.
{"formula": "NiRhO2", "space_group": "R-3m", "property": "electric field gradients and quadrupole couplings", "method": {"name": "r²SCAN+U (U = 2.4 eV on Ni)", "program": "our DFT code", "known_error": "In our tests on 74 crystals, none a known magnet or with a U, 83 quadrupole couplings lay typically 10% from the measured ones, but small ones can be far off, and in four salts with nearly degenerate d orbitals Fe's Mössbauer splittings were mostly 1.6 to 3 times too large."}, "notes": ["The gradients are for atoms at rest. Vzz is the tensor's principal value of largest size. A coupling is the size of eQVzz/h, for the isotope's tabulated quadrupole moment Q (Stone, IAEA, INDC(NDS)-0833, 2021).", "The gradient at Ni is less sure than the known error says. In our repeats of gradients over 0.3 × 10²¹ V/m² that passed our other checks, our DFT code's and VASP's sizes differed by over a quarter at 17 of 48 sites of Ni and 12 of 44 of Ir, against 4% of all others.", "The gradients are those of the magnetic state, whose order, uneven filling of the orbitals or slight distortion can give a site a gradient or an asymmetry that the structure's symmetry forbids. Where it makes a site's atoms differ, the largest is given. An NQR line leaves out the hyperfine field of that order, which would split it.", "The remaining notes are on the crystal's structure and ground state.", "r²SCAN+U can choose the wrong magnetic order, or give one to a crystal that really has none."], "caution": "Some of these results are doubtful; see the notes after them.", "structure": {"cell": {"a": 2.883, "c": 17.864}, "sites": [["Ni", "3a", 0, 0, 0], ["Rh", "3b", 0, 0, 0.5], ["O", "6c", 0, 0, 0.3935]], "relaxed_in": "r²SCAN+U (U = 2.4 eV on Ni)", "starting_structure": "a calculated one from the Alexandria database"}, "values": {"sites": {"Ni": {"Vzz_1e21_V_per_m2": 1.11, "asymmetry": 0.0, "isotope": "61Ni", "quadrupole_coupling_size_MHz": 4.36, "highest_NQR_line_MHz": 2.18}, "Rh": {"Vzz_1e21_V_per_m2": -6.26, "asymmetry": 0.0}, "O": {"Vzz_1e21_V_per_m2": 2.81, "asymmetry": 0.0, "Vzz_axis": "along c (towards a neighbouring Rh)", "isotope": "17O", "quadrupole_coupling_size_MHz": 1.74, "highest_NQR_line_MHz": 0.521}}}, "ground_state": {"method": "r²SCAN+U", "program": "our DFT code", "energy_above_hull_meV_per_atom": 135, "magnetic_order": "ferrimagnetic"}, "notes_on_the_results": {"notes": ["By Löwdin's projections, O's p orbital along the axis of Vzz holds 1.62 electrons, and the two across it 1.70 each on average. These counts move charge from anions to cations, so they compare only between sites with like neighbours, and to about 0.03 electron. In our tests an imbalance of under 0.2 electron followed the gradient poorly.", "At Ni and Rh, a coarser mesh of k-points may change the gradient by up to a quarter, or by 0.04 × 10²¹ V/m² where it is small.", "The remaining notes are on the crystal's structure and ground state.", "The electrons with a U may settle in several states, and this is the lowest that a search found in this cell.", "The crystal comes out as a metal with its U, which suits insulators: a U favours moments, and an order of charges or orbitals that would open a gap can be missed.", "The ground state leaves out spin–orbit coupling, which is strong on Rh, and can change or remove the moments, and with them the order and any gap."]}, "run_times": {"this_property": ["Our DFT code, r²SCAN+U single point with electric field gradients, 2 runs (4 atoms, spin-polarised): 44 s (10,976 k-points) and 94 s (25,600 k-points) on 16 vCPUs (AMD EPYC).", "Our DFT code, r²SCAN+U single point (4 atoms, 6,125 k-points, spin-polarised): 27 s on 16 vCPUs (AMD EPYC).", "Together these used 44 vCPU-minutes."]}}